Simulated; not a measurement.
{"formula": "ZrS2", "space_group": "R-3m", "property": "lattice thermal conductivity", "of": {"temperature_K": 600}, "method": {"name": "the phonons' Boltzmann equation with three-phonon, four-phonon and isotope scattering, and wave-like tunnelling between branches, on forces from r²SCAN+rVV10", "program": "The DFT code, phono3py 4.13 and FourPhonon 1.3, with our own scripts for the force constants", "known_error": "In our tests near 300 K, some in PBEsol, crystals that were too anharmonic for this method or had imaginary modes came out at 0.3 to 4 times the measured value."}, "notes": ["An element's sites are numbered in the order in which the structure lists them.", "Wavevectors q are in the reciprocal axes of the conventional cell.", "The remaining notes are on the crystal's structure and ground state.", "The gap in r²SCAN+rVV10 is typically 20 to 30% too narrow, by our tests."], "caution": "Some of these results are doubtful; see the notes after them.", "values": {"conductivity_W_per_m_K": null}, "structure": {"cell": {"a": 3.676, "c": 35.553}, "sites": [["Zr", "6c", 0, 0, 0.0824], ["S", "6c", 0, 0, 0.2104], ["S", "6c", 0, 0, 0.3752]], "relaxed_in": "r²SCAN+rVV10", "starting_structure": "a calculated one from the Alexandria database"}, "ground_state": {"method": "r²SCAN+rVV10", "program": "dft", "energy_above_hull_meV_per_atom": 0, "magnetic_order": "none"}, "notes_on_the_results": {"notes": ["The conductivity isn't settled, since at 600 K the calculated widths of its phonons are on average 10.0% of their frequencies, and we trust this perturbation theory only up to 8%. The fitted force constants give no imaginary phonon.", "The solution itself came to 4.38 W/(m K), as a mean over directions. That and the figures below may be far off, and count as no values. In our tests, crystals that were too anharmonic mostly came out at 0.4 to 0.9 times their measured conductivities, but CuI at 4 times. The force constants were fitted to the forces in 124 randomly displaced supercells, with Born charges found by perturbation theory with r²SCAN.", "By direction, the solution came to 5.99 W/(m K) in the plane of a and b, and 1.14 along c. Across weak bonds the value is the least sure: in three layered crystals, other random supercells moved it by 11 to 24%, and the ratio of the best direction to the worst by up to 37%.", "The heat capacity is 1.74 MJ/(m³ K). In displacements as large as classical thermal motion's, the cubic forces are 24% of the harmonic ones. The strongest bonds set that figure, which says little of a loosely held atom. Over all the modes, most of which carry little heat, the phonons' widths are on average 10.0% of their frequencies. Four-phonon collisions make 18% of the scattering of those that carry the heat.", "Half of the heat is carried by phonons below 64 cm⁻¹, and nine tenths below 156, in a spectrum that reaches 351. Half is carried by free paths of over 22 nm, in modes that hold 1.6% of the heat capacity. Half is carried by phonons that are faster than 3.6 km/s, and half by those that live longer than 4.9 ps. These medians follow whichever modes still carry the heat, so more scattering can raise them. Those figures are of the mean over directions. In the worst one, half of the heat is carried by modes that hold 0.19% of the heat capacity, and the carriers' velocities have a median component that way of 1.9 km/s, and their lifetimes a median of 15 ps. In the best, those are 0.89%, 3.3 km/s and 4.6 ps.", "By frequency, 23% of the heat is carried below 40 cm⁻¹, and from there, in steps of 20 cm⁻¹, the shares are 27, 8, 8, 12, 8, 6, 3 and 0%, with 5% above 200. By branch, counted from the lowest at each wavevector, the first 6 carry 11, 14, 10, 19, 23 and 18%, and the other 12 together 5%.", "These are the 8 modes with the largest shares of the heat on this mesh of 2,025 wavevectors, each with its number of equivalent wavevectors, its frequency, speed and lifetime, and their joint share: branch 2 at q = (1/15, 0, 0), ×6, 27 cm⁻¹, 3.6 km/s, 40 ps, 2.5%; branch 4 at q = (1/15, 0, 0), ×6, 44 cm⁻¹, 6.1 km/s, 13 ps, 2.3%; branch 2 at q = (1/15, 0, 1/3), ×6, 26 cm⁻¹, 3.6 km/s, 42 ps, 2.2%; branch 4 at q = (1/15, 0, 1/3), ×6, 44 cm⁻¹, 6.0 km/s, 15 ps, 2.2%; branch 4 at q = (0, 1/15, 1/3), ×6, 44 cm⁻¹, 6.1 km/s, 13 ps, 2.0%; branch 2 at q = (0, 1/15, 1/3), ×6, 27 cm⁻¹, 3.6 km/s, 36 ps, 1.9%; branch 4 at q = (0, 1/15, 2/3), ×6, 44 cm⁻¹, 6.0 km/s, 14 ps, 1.5%; branch 4 at q = (1/15, 0, 2/3), ×6, 45 cm⁻¹, 5.8 km/s, 14 ps, 1.5%. The modes nearest Γ also stand for the longer waves that the mesh misses, so their shares, and those of the lowest frequencies, depend on the mesh. The four-phonon rates are sampled at random, so the lifetime and share of a mode that is scattered mostly that way can be far off.", "It would be 29% higher without four-phonon scattering, 1% higher with one isotope of each element, and 4% lower by relaxation times, which treat every collision as resisting the flow. Tunnelling between modes gives 5% of it, or 0.20 W/(m K), which is left out of the shares of the heat above. Our own correction for the longest sound waves, which phono3py's mesh samples poorly, gives 8% of the conductivity. In grains of 100 nm, whose walls scatter every phonon, it is 3.27 W/(m K), or 75% as much. That includes 0.20 W/(m K) of tunnelling, which was calculated again with the walls' scattering added to the modes' widths. Of the heat in those grains, tunnelling aside, half is carried below 84 cm⁻¹ and nine tenths below 163, and the lowest three branches carry 32%. With tunnelling, the conductivity within such a grain is 4.48 W/(m K) along a, 4.48 along b and 0.84 along c. Tunnelling isn't calculated again for the mean values without four-phonon scattering and with one isotope of each element, but is held at 0.20 W/(m K).", "By the fitted force constants, the lowest optical mode at Γ is 25 cm⁻¹, moving the atoms mostly perpendicular to c, with 61% of its kinetic energy on Zr and 39% on S (20% on S1 and 19% on S2); and the lowest mode of the waves that double the cell, at q = (0, 0, 3/2), is 14 cm⁻¹, moving the atoms mostly perpendicular to c, with 59% of its kinetic energy on Zr and 41% on S (21% on S2 and 20% on S1). Under 40 cm⁻¹ the fit can be off by tens of cm⁻¹, and can hide a weak instability. A mode can be low because its atoms are heavy, so these shares needn't show which atom is held most loosely.", "At 600 K its phonons are strongly damped. Heat then also shifts their frequencies, which is left out, and can change the value by a third or more.", "A separate calculation of its harmonic spectrum, by frozen waves, found no imaginary mode at its own wavevectors."]}, "run_times": {"this_property": ["Drawing of randomly displaced supercells: 1 s on 4 vCPUs (AMD EPYC).", "r²SCAN+rVV10 single point, 98 runs: from 5 s (18 atoms, 32 k-points) to 12 s (30 atoms, 24 k-points) on 16 vCPUs (AMD EPYC), summing to 12 min.", "r²SCAN+rVV10 single point, 30 runs (18 atoms): from 10 s to 14 s (both of those: 18 k-points) on 4 vCPUs (AMD EPYC), summing to 6.4 min.", "r²SCAN DFPT permittivity and Born charges with their ground state (6 atoms, 121 k-points, 392-point k-mesh for the density and further k-points of its own for the field's response): 46 s on 4 vCPUs (AMD EPYC).", "phono3py and FourPhonon, phonon Boltzmann transport with three-phonon scattering and randomly sampled four-phonon processes, after a fit of force constants to given forces (6 atoms, 2,025 three-phonon q-points): 3.1 min on 16 vCPUs (AMD EPYC).", "Together these used 4.6 vCPU-hours."]}}